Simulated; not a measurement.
{"formula": "C13H18N2O7", "space_group": "P1", "property": "relaxed structure and formation energy", "method": {"name": "r²SCAN+rVV10", "program": "dft", "known_error": "On molecular and organic crystals with hydrogen in our tests, none with a Hubbard U, it put 14 formation energies 0.1 eV per atom below their measured enthalpies, and made volumes 5% too small, on average. Its competing phases and elements may have used any of our builds. Put on one zero, their energies agreed within 0.13 meV per atom in nine of ten, but about one magnetic run in fifty ended in another state."}, "notes": ["The hull is built from a list of measured and predicted phases of these elements, in the same method. Most of those were relaxed by a learned potential and then loosely by DFT, which in a few left the potential's cell as it was.", "The formation energy leaves out zero-point energy, which matters with so much hydrogen, and in our tests those of compounds rich in N–H bonds lay 0.06 to 0.19 eV per atom below their measured enthalpies.", "The cohesive energy is relative to free atoms, and not to free molecules.", "An organic compound can lie far above the hull and still keep, since its bonds change only over high barriers.", "The groups are judged by their atoms' distances, and leave out bonds to metals.", "A label such as C1 counts that element's sites, in the structure's order.", "The formation energy is relative to graphite, H₂ molecules, O₂ molecules and N₂ molecules.", "Our list of phases has no other structure of this formula, so none was compared.", "In a crystal of molecules, the gap in r²SCAN+rVV10 was typically 35 to 45% narrower than by G₀W₀ in our tests."], "structure": {"cell": {"a": 5.86, "b": 6.628, "c": 9.356, "alpha": 77.68, "beta": 81.61, "gamma": 76.28}, "sites": [["C", "1a", 0, 0, 0], ["C", "1a", 0.0121, 0.7643, 0.0312], ["C", "1a", 0.0458, 0.1628, 0.1973], ["C", "1a", 0.1851, 0.0666, 0.0701], ["C", "1a", 0.2592, 0.2488, 0.5036], ["C", "1a", 0.3569, 0.8487, 0.5524], ["C", "1a", 0.4007, 0.054, 0.4651], ["C", "1a", 0.4441, 0.1683, 0.8635], ["C", "1a", 0.4951, 0.4427, 0.3048], ["C", "1a", 0.5394, 0.3495, 0.7715], ["C", "1a", 0.5677, 0.0645, 0.3492], ["C", "1a", 0.8007, 0.2462, 0.1458], ["C", "1a", 0.9702, 0.7878, 0.6463], ["H", "1a", 0.018, 0.057, 0.8809], ["H", "1a", 0.0396, 0.039, 0.2947], ["H", "1a", 0.0413, 0.6616, 0.7348], ["H", "1a", 0.1177, 0.2882, 0.2205], ["H", "1a", 0.1814, 0.6866, 0.9803], ["H", "1a", 0.2294, 0.5738, 0.4445], ["H", "1a", 0.3306, 0.9352, 0.1023], ["H", "1a", 0.35, 0.849, 0.6698], ["H", "1a", 0.4085, 0.4375, 0.6965], ["H", "1a", 0.5017, 0.7212, 0.5232], ["H", "1a", 0.5631, 0.4566, 0.8393], ["H", "1a", 0.6762, 0.9249, 0.3122], ["H", "1a", 0.7047, 0.2938, 0.7081], ["H", "1a", 0.7774, 0.4074, 0.0828], ["H", "1a", 0.8219, 0.746, 0.6105], ["H", "1a", 0.8364, 0.6537, 0.2107], ["H", "1a", 0.8692, 0.7348, 0.9803], ["H", "1a", 0.9112, 0.9373, 0.6851], ["O", "1a", 0.0982, 0.2632, 0.6034], ["O", "1a", 0.1412, 0.8067, 0.5213], ["O", "1a", 0.2797, 0.2328, 0.9699], ["O", "1a", 0.4992, 0.9868, 0.8448], ["O", "1a", 0.5455, 0.6123, 0.2428], ["O", "1a", 0.7719, 0.1042, 0.0605], ["O", "1a", 0.9944, 0.6821, 0.1846], ["N", "1a", 0.321, 0.4306, 0.4181], ["N", "1a", 0.6115, 0.2511, 0.2674]], "relaxed_in": "r²SCAN+rVV10", "before_relaxation": {"source": "a measured one from the Crystallography Open Database", "space_group": "P1", "cell": {"a": 5.97, "b": 6.736, "c": 9.577, "alpha": 77.21, "beta": 79.95, "gamma": 75.45}, "sites": [["C", "1a", 0, 0, 0], ["C", "1a", 0.0116, 0.7672, 0.0305], ["C", "1a", 0.0404, 0.1576, 0.194], ["C", "1a", 0.1819, 0.063, 0.0675], ["C", "1a", 0.2564, 0.254, 0.4995], ["C", "1a", 0.3517, 0.8557, 0.548], ["C", "1a", 0.3946, 0.0587, 0.4602], ["C", "1a", 0.4399, 0.1671, 0.8626], ["C", "1a", 0.4952, 0.4407, 0.3019], ["C", "1a", 0.5344, 0.3473, 0.7729], ["C", "1a", 0.5611, 0.067, 0.345], ["C", "1a", 0.7998, 0.2439, 0.1444], ["C", "1a", 0.9649, 0.8038, 0.637], ["H", "1a", 0.0161, 0.0532, 0.8834], ["H", "1a", 0.0282, 0.035, 0.2892], ["H", "1a", 0.0366, 0.6883, 0.7223], ["H", "1a", 0.1105, 0.2837, 0.2118], ["H", "1a", 0.1757, 0.6835, 0.9797], ["H", "1a", 0.2405, 0.5741, 0.4376], ["H", "1a", 0.3253, 0.9283, 0.0906], ["H", "1a", 0.351, 0.8564, 0.662], ["H", "1a", 0.4073, 0.4345, 0.7051], ["H", "1a", 0.5008, 0.7321, 0.521], ["H", "1a", 0.5539, 0.4435, 0.8418], ["H", "1a", 0.6711, 0.9318, 0.3066], ["H", "1a", 0.6913, 0.2965, 0.707], ["H", "1a", 0.7681, 0.4041, 0.0837], ["H", "1a", 0.838, 0.7473, 0.6021], ["H", "1a", 0.8389, 0.6575, 0.2132], ["H", "1a", 0.867, 0.7378, 0.9877], ["H", "1a", 0.9102, 0.9392, 0.6837], ["O", "1a", 0.0979, 0.269, 0.5997], ["O", "1a", 0.1447, 0.8098, 0.5184], ["O", "1a", 0.2749, 0.2282, 0.969], ["O", "1a", 0.4983, 0.989, 0.8426], ["O", "1a", 0.5477, 0.6069, 0.2411], ["O", "1a", 0.7735, 0.1049, 0.0604], ["O", "1a", 0.9932, 0.6849, 0.1812], ["N", "1a", 0.3203, 0.432, 0.4147], ["N", "1a", 0.6085, 0.2514, 0.2639]]}}, "values": {"formation_energy_eV_per_atom": -0.413, "energy_above_hull_meV_per_atom": 207, "cohesive_energy_eV_per_atom": 4.71, "band_gap_eV": 3.98, "gap_is_direct": false, "least_direct_gap_eV": 4.02, "density_g_per_cm3": 1.52, "volume_Å3_per_atom": 8.58, "magnetic_order": "none", "covalent_groups_of_non_metals_per_formula_unit": {"C13H18N2O7": 1}, "dimensions_of_bonding": 0, "is_polar": true, "nearest_neighbours_Å": {"H–O": 0.97, "H–N": 1.03, "C–H": 1.08, "C–O": 1.21, "C–C": 1.35, "C–N": 1.36}, "neighbours": {"C1 and C4": "1 H at 1.09 to 1.10 Å, 1 O at 1.45 Å and 2 C at 1.51 to 1.54 Å", "C2 and C6": "2 H at 1.09 to 1.10 Å (109° apart), 1 O at 1.42 to 1.44 Å and 1 C at 1.49 to 1.51 Å (O–C–C 112°)", "C3": "2 H at 1.09 Å (110° apart) and 2 C at 1.51 and 1.52 Å (C–C–C 103°)", "C5": "1 O at 1.23 Å, 1 N at 1.39 Å and 1 C at 1.45 Å", "C7": "3 C (1 at 1.35, 1 at 1.45 and 1 at 1.49 Å)", "C8": "2 O at 1.21 and 1.34 Å (123° apart) and 1 C at 1.49 Å", "C9": "1 O at 1.23 Å and 2 N at 1.36 and 1.38 Å", "C10": "3 H at 1.09 Å and 1 C at 1.49 Å", "C11": "1 H at 1.08 Å, 1 C at 1.35 Å and 1 N at 1.37 Å (C–C–N 123°)", "C12": "1 H at 1.09 Å, 1 O at 1.41 Å, 1 N at 1.47 Å and 1 C at 1.52 Å", "C13": "3 H at 1.09 Å and 1 O at 1.43 Å", "H1, H2, H3, H4, H5, H7, H8, H9, H10, H11, H12, H13, H14, H15, H17 and H18": "1 C at 1.08 to 1.10 Å", "H6": "1 N at 1.03 Å, facing 1 O at 1.78 Å (N–H···O 163°)", "H16": "1 O at 0.97 Å, facing 1 O at 1.76 Å (O–H···O 175°)", "O1, O4 and O5": "1 C at 1.21 to 1.23 Å", "O2, O3 and O6": "2 C at 1.34 to 1.45 Å (110 to 115° apart)", "O7": "1 H at 0.97 Å and 1 C at 1.42 Å", "N1": "1 H at 1.03 Å and 2 C at 1.36 and 1.39 Å (C–N–C 127°)", "N2": "3 C (1 at 1.37, 1 at 1.38 and 1 at 1.47 Å)"}, "lowest_mixture_of_other_formulas": [{"formula": "C", "share_of_atoms": 0.312}, {"formula": "H2O", "space_group": "R-3", "share_of_atoms": 0.3, "formation_energy_eV_per_atom": -1.067, "structure_is_from": "the Materials Project"}, {"formula": "(NH4)2CO3·H2O", "space_group": "Pnma", "share_of_atoms": 0.212, "formation_energy_eV_per_atom": -0.855, "structure_is_from": "OQMD"}, {"formula": "NH3·H2O", "space_group": "Pbca", "share_of_atoms": 0.175, "formation_energy_eV_per_atom": -0.675}], "energy_above_that_mixture_meV_per_atom": 207}, "measured": ["Measured at an unlisted temperature: a = 5.970 Å, b = 6.736 Å, c = 9.577 Å, α = 77.21°, β = 79.95° and γ = 75.45° (Wei et al., Acta Crystallographica B, 1994; COD 2101110). The relaxed volume is 4.8% smaller. In the measured cell, the relaxed fractional coordinates put every atom but H within 0.11 Å of its measured place, and every H within 0.18 Å. A measured place of H is often rough, above all where it was found with X-rays, which hardly see H and put it too near the atom that it is bonded to.", "Measured: volume 9.02 Å³/atom (diffraction)."], "notes_on_the_results": {"notes": ["DFT reaches this structure both by itself and after a learned potential has taken the relaxation's first steps. No distortion of lower symmetry was looked for, except any that an order of spins or orbitals brings, so the crystal may be unstable against one.", "The strongest bonds, judged by their lengths, form separate C₁₃H₁₈O₇N₂ groups, and the shortest contact between those is H–O at 1.76 Å. Between atoms other than H it is O–O at 2.74 Å.", "No moments survive from a start with parallel spins.", "The band gap is indirect, from the zone-boundary point k = (0.5, 0.5, 0) to the zone-boundary point k = (0, 0.5, 0). The least direct gap lies at the zone-boundary point k = (0.5, 0, 0). Here k is in the reciprocal axes of the conventional cell."]}, "run_times": {"relaxation_and_ground_state": ["The learned potential PET-MAD, first guess at the structure, which DFT may not use (40 atoms): 64 s on 4 vCPUs (AMD EPYC).", "r²SCAN+rVV10 single point, 2 runs (40 atoms, 32 k-points, spin-polarised): 11 to 14 s each on 16 vCPUs (AMD EPYC).", "r²SCAN+rVV10 relaxation, 3 runs (40 atoms): from 16 s (18 k-points, 11 steps) to 38 s (32 k-points, 15 steps) on 16 vCPUs (AMD EPYC), summing to 80 s.", "r²SCAN+rVV10 single point with band energies, 2 runs (40 atoms, 32 k-points): 15 s (bands at 70 k-points) and 36 s (bands at 131 k-points) on 16 vCPUs (AMD EPYC).", "Together these used 46 vCPU-minutes."]}}